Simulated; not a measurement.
{"formula": "Ba3HfTa4O15", "space_group": "Pc", "property": "elastic stiffness", "method": {"name": "r²SCAN, from the stresses under strains of about 1% with the atoms relaxed, at 0 K", "program": "dft", "known_error": "In our tests of r²SCAN on semiconductors and insulators without moments, the bulk modulus was typically 6% from the measured one (167 crystals), and the shear modulus 4%, mostly too high (57)."}, "notes": ["The constants are the independent ones, in Voigt's notation, with x along a and y in the plane of a and b.", "The first three moduli are a polycrystal's, as Hill's means of Reuss's and Voigt's bounds, and they give the sound speeds and the Debye temperature. The hydrostatic bulk modulus is a single crystal's, in the limit of zero pressure. The minimum conductivity is Cahill's estimate of what vibrations alone would carry in the same solid fully disordered, at high temperature, and isn't the crystal's.", "An elastically stable crystal can still have unstable vibrations.", "The values leave out spin–orbit coupling.", "The remaining notes are on the crystal's structure and ground state.", "The gap in r²SCAN is typically 20 to 30% too narrow, by our tests."], "values": {"bulk_modulus_GPa": 163, "shear_modulus_GPa": 86.0, "young_modulus_GPa": 219, "poisson_ratio": 0.28, "elastically_stable": true, "elastic_constants_GPa": {"C11": 291, "C12": 103, "C13": 105, "C22": 316, "C23": 88.4, "C33": 272, "C44": 89.3, "C55": 73.1, "C66": 77.0, "C15": -6.7, "C25": 0.7, "C35": -0.3, "C46": -1.0}, "density_g_per_cm3": 7.98, "hydrostatic_bulk_modulus_GPa": 163, "bulk_modulus_bounds_GPa": [163, 163], "shear_modulus_bounds_GPa": [85.2, 86.8], "universal_anisotropy_index": 0.1, "bulk_over_shear_modulus": 1.9, "young_moduli_along_x_y_z_GPa": [234, 269, 225], "linear_compressibilities_along_x_y_z_per_TPa": [1.94, 1.89, 2.32], "longitudinal_sound_speed_km_per_s": 5.9, "transverse_sound_speed_km_per_s": 3.28, "mean_sound_speed_km_per_s": 3.65, "debye_temperature_K": 451, "minimum_lattice_thermal_conductivity_W_per_m_K": 1.2}, "structure": {"cell": {"a": 3.995, "b": 12.711, "c": 12.732, "beta": 89.94}, "sites": [["Ba", "2a", 0, 0.0658, 0], ["Ba", "2a", -0.0047, 0.4364, 0.317], ["Ba", "2a", 0.004, 0.249, 0.6614], ["Hf", "2a", 0.5069, 0.174, 0.4455], ["Ta", "2a", 0.4778, 0.251, 0.165], ["Ta", "2a", 0.4971, 0.4623, 0.5845], ["Ta", "2a", 0.5009, 0.0375, 0.7406], ["Ta", "2a", 0.4986, 0.3225, 0.8779], ["O", "2a", 0.007, 0.1627, 0.4649], ["O", "2a", 0.0076, 0.4601, 0.5927], ["O", "2a", 0.0078, 0.3319, 0.8713], ["O", "2a", 0.007, 0.0458, 0.7462], ["O", "2a", 0.005, 0.2482, 0.1611], ["O", "2a", 0.5085, 0.3215, 0.5287], ["O", "2a", 0.507, 0.4675, 0.9477], ["O", "2a", 0.5086, 0.3976, 0.7362], ["O", "2a", 0.5061, 0.022, 0.3843], ["O", "2a", 0.5071, 0.1063, 0.6034], ["O", "2a", 0.5071, 0.1877, 0.8036], ["O", "2a", 0.5095, 0.4044, 0.1642], ["O", "2a", 0.5094, 0.095, 0.1651], ["O", "2a", 0.5098, 0.243, 0.0074], ["O", "2a", 0.508, 0.2668, 0.3162]], "relaxed_in": "r²SCAN", "starting_structure": "a calculated one from the Materials Project"}, "ground_state": {"method": "r²SCAN", "program": "dft", "energy_above_hull_meV_per_atom": 5, "magnetic_order": "none"}, "run_times": {"this_property": ["r²SCAN relaxation in a fixed cell for the elastic constants, 5 runs (46 atoms, 32 k-points): from 3.1 min (1 step) to 11 min (8 steps) on 4 vCPUs (Intel Xeon), summing to 28 min.", "r²SCAN relaxation in a fixed cell for the elastic constants (46 atoms, 32 k-points, 8 steps): 8 s on one H100 GPU.", "r²SCAN relaxation in a fixed cell for the elastic constants, 3 runs (46 atoms, 32 k-points): from 2.2 min (7 steps) to 9.0 min (8 steps) on 16 vCPUs, summing to 14 min.", "Together these used 5.7 vCPU-hours and 8 s of an H100."]}}